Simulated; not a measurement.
{"formula": "CaPdAs", "space_group": "Pnma", "property": "optical response and colour of a metal", "method": {"name": "r²SCAN", "program": "dft", "known_error": "In our tests on 21 metals, its reflectance near 633 nm missed the measured one by 4 percentage points in the median, but by 19 to 28 in copper, TiN and AuAl₂, and in an earlier test by 38 in VN."}, "notes": ["The spectrum is that of independent particles, without local fields or spin–orbit coupling. The free electrons' damping isn't calculated, but taken as 0.1 eV. The transitions between bands are smeared by 0.1 eV, and their lifetimes, which would smooth peaks and dips, are left out.", "A reflectance is a flat surface's at normal incidence, and the colour is that of its mirror reflection in daylight. They and ε are means over polarisations. The film is free-standing and has that mean ε, and the sunlight is AM1.5G. The sphere is far smaller than the wavelength, and a value for a range is a mean over photon energy. The dip is the lowest clear local minimum from 390 to 750 nm, and its place is only rough.", "The lowest plasmon is taken as the first energy at which ε₁ rises through zero with an ε₂ under 2, or under 5 if that zero is sharp. The strongest peak of energy loss can lie far higher.", "The remaining notes are on the crystal's structure and ground state.", "A crystal with this formula and space group has been made, but this one began from another, predicted structure, and needn't have the same arrangement of atoms."], "values": {"unscreened_plasma_energy_of_free_electrons_eV": 3.71, "least_unscreened_plasma_energy_over_polarisations_eV": 2.77, "polarisation_of_plasmon_and_onset": "along b", "lowest_plasmon_eV": 1.87, "interband_onset_eV": null, "width_of_clear_window_above_plasmon_eV": 0.0, "reflectance_percent": {"450 nm": 36, "550 nm": 24, "633 nm": 18, "650 nm": 19}, "permittivity_at_633_nm": {"ε1": 3.4, "ε2": 3.3}, "dip_in_reflectance": {"wavelength_nm": 630, "reflectance_percent": 18}, "interband_ε2": {"0.5 eV": 30, "0.75 eV": 26, "1 eV": 17, "1.25 eV": 7.5, "1.5 eV": 4.7, "2 eV": 3.1, "3 eV": 9.2, "5 eV": 6.9}, "colour_CIELAB": {"L*": 56, "a*": -3, "b*": -16, "C*": 16}, "sunlight_absorbed_by_an_opaque_piece_percent": 54, "daylight_through_a_10_nm_film_percent": 61, "width_of_hyperbolic_range_eV": 0.0, "absorption_of_a_small_sphere_in_water_um2_per_um3": {"400 to 700 nm": 13, "700 to 1350 nm": 16}, "mean_interband_ε2_from_800_to_2500_nm": 16}, "structure": {"cell": {"a": 7.133, "b": 4.348, "c": 7.617}, "sites": [["Ca", "4c", 0.0037, 0.25, 0.1996], ["Pd", "4c", 0.1782, 0.25, 0.5765], ["As", "4c", 0.2941, 0.25, 0.9019]], "relaxed_in": "r²SCAN", "starting_structure": "a calculated one from the Alexandria database"}, "ground_state": {"method": "r²SCAN", "program": "dft", "energy_above_hull_meV_per_atom": 13, "magnetic_order": "none"}, "notes_on_the_results": {"notes": ["The free electrons' plasma energy is 3.71 eV (2.8 along a, 4.7 along b and 3.4 along c). The plasmon is given for light polarised along b, where the crystal conducts best. With the transitions between bands, the lowest plasmon lies at 1.87 eV, where that polarisation's ε₁ rises through zero and ε₂, with the free electrons' part, is 2.2. With such a loss a zero counts only if its width is under a fifth of its energy, and this one's width is 0.27 eV, which depends on the assumed damping. By axis, the lowest plasmons are: none under 8 eV (a zero at 1.17 eV is too damped) along a, 1.87 eV along b and 1.82 eV along c.", "Up to 8 eV, the mean ε₂ of the transitions between bands has a local peak of 11 at 3.4 eV. For light polarised along b, the ε₂ of the transitions between bands is already over 1 at 0.3 eV, the lowest energy that is looked at, so no onset is given. It is over 1 at the plasmon, so no clear window, in which it would stay under 1, opens there.", "At 633 nm, by axis, ε is 6.7 + 4.4i along a, 1.3 + 2.2i along b and 2.2 + 3.3i along c. Depending on the polarisation, it reflects 25% along a, 12% along b and 17% along c, a contrast of 13 points.", "Between 0.5 and 5 eV, a small sphere of it in water absorbs with its most prominent peak at 1.69 eV, where its cross-section for each volume is 41 μm² per μm³ and ε is −3.2 + 2.6i for the polarisation that absorbs most. By 5 eV that cross-section has risen further, to 63. The sphere's plasmon needs ε₁ near −3.5 and a small ε₂.", "From 4.75 eV to 5.66 eV, ε₁ is negative for one polarisation and positive for another, and that is the widest of several such stretches. But to count as hyperbolic it has to be larger in size than ε₂ in both, and no such range is 0.05 eV wide. Within that stretch it comes nearest at 5.30 eV, where ε is −0.81 + 5.6i along a, −0.24 + 5.9i along b and 0.80 + 5.4i along c.", "The remaining notes are on the crystal's structure and ground state.", "The crystal lies 13 meV per atom above another structure of this formula, one built by analogy with a form of BaPdAs, in space group P-6m2."]}, "run_times": {"this_property": ["r²SCAN single point with independent-particle optics (12 atoms, 240 k-points, 60-point k-mesh for the optics, 197 bands, k·p interpolation between the k-points): 2.8 min on 4 vCPUs (Intel Xeon)."]}}